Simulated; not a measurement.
{"material": "amorphous Si₆₆Ca₃₄ oxide", "nominal_atomic_percent": {"Ca": 12.78, "O": 62.41, "Si": 24.81}, "how_its_cells_were_made": "The learned potential PET-MAD-S 1.6 cooled 6 melts of about 101 atoms (starting temperature 3600 to 4000 K) at 80 to 89 K/ps, with its pressure corrected to DFT's, to 45% of their starting temperature, and then to 300 K in a few ps. VASP, in r²SCAN+rVV10 without spin, then relaxed each glass's atoms and volume at 0 K. Springs kept the hot anions from pairing. So fast a quench leaves more disorder than a real glass has, and the composition may really crystallise or unmix.", "cell": "Number 6 of 6. One cell's values scatter about the glass's.", "atoms_in_the_cell": {"Ca": 12, "O": 62, "Si": 25}, "structure": {"method": "A learned potential's quench, last relaxed in r²SCAN+rVV10 by our DFT code.", "cubic_cell_side_angstrom": 10.986, "positions_angstrom": {"Ca": [[2.84, 5.58, 0.35], [8.09, 4.33, 0.21], [2.64, 1.3, 5.79], [10.48, 0.27, 10.16], [1.46, 7.5, 8.71], [7.89, 0.16, 6.89], [0.78, 1.84, 2.34], [5.8, 6.29, 5.53], [5.54, 3.37, 8.03], [6.31, 7.36, 1.71], [2.19, 4.5, 6.7], [8.77, 7.41, 4.39]], "O": [[10.2, 4.35, 10.15], [0.72, 2.59, 6.22], [7.02, 10.47, 4.68], [7.09, 0.55, 10.64], [9.13, 4.62, 5.09], [2.6, 9.34, 10.88], [2.44, 7.85, 4.18], [10.3, 6.47, 1.82], [8.21, 3.78, 2.77], [2.89, 9.9, 2.39], [0.87, 0.05, 0.99], [4.55, 10.34, 6.06], [7.71, 7.54, 6.38], [0.8, 8.57, 1.83], [3.34, 1.4, 1.8], [9.93, 2.21, 4.2], [0.23, 8.98, 5.26], [7.57, 0.46, 2.26], [3.04, 0.77, 9.93], [8.9, 2.47, 6.5], [10.21, 2.21, 0.57], [1.1, 0.37, 4.24], [3.2, 2.62, 7.98], [10.04, 6.74, 9.04], [0.06, 6.64, 4.28], [1.1, 2.46, 9.66], [3.91, 5.65, 4.14], [5.76, 3.85, 3.9], [9.48, 4.7, 7.66], [3.69, 3.11, 10.61], [9.55, 10.35, 3.76], [5.72, 2.17, 1.23], [5.27, 10.59, 1.3], [3.83, 3.88, 2.15], [6.32, 5.01, 1.47], [4.36, 5.25, 7.24], [7.14, 6.09, 3.67], [1.07, 6.84, 10.85], [1.49, 6.92, 6.49], [3.27, 3.16, 4.75], [10.81, 4.28, 3.13], [8.21, 8.48, 8.92], [3.57, 6.65, 9.4], [7.98, 6.62, 10.87], [1.13, 10.07, 8.87], [10.2, 0.32, 6.03], [6.29, 9.36, 7.63], [6.36, 1.24, 8.06], [6.98, 4.39, 6.62], [7.22, 3.05, 9.65], [1.06, 5.15, 8.47], [1.89, 5.89, 2.59], [4.02, 7.11, 1.89], [6.14, 6.83, 8.43], [5.32, 8.44, 4.28], [4.67, 0.17, 3.77], [4.29, 7.81, 7.02], [9.91, 8.45, 10.96], [3.75, 9.78, 8.54], [1.31, 3.82, 0.88], [7.81, 8.77, 2.75], [8.83, 0.88, 8.82]], "Si": [[10.85, 10.48, 4.73], [3.17, 6.8, 3.18], [4.17, 2.66, 1.14], [6.47, 0.7, 1.09], [0.23, 3.24, 10.86], [10.32, 1.95, 5.83], [4.69, 9.35, 7.34], [10.51, 5.2, 8.78], [8.95, 7.51, 10.0], [7.15, 7.96, 7.82], [4.04, 10.98, 2.29], [1.75, 9.75, 1.25], [4.14, 4.05, 3.76], [7.41, 1.49, 9.29], [7.98, 10.24, 3.29], [0.04, 7.57, 0.81], [5.39, 9.96, 4.65], [6.81, 4.69, 2.94], [8.51, 4.08, 6.55], [9.45, 3.71, 3.8], [2.56, 10.26, 9.54], [4.52, 6.57, 8.14], [2.72, 2.28, 9.46], [0.32, 5.8, 2.9], [1.14, 7.62, 5.13]]}}, "density": {"method": "The volume that VASP's r²SCAN+rVV10 gave after the learned potential's quench.", "known_error": "It was 4% from the measured density (root mean square) in 45 oxide glasses and dense films.", "g_per_cm3": 2.72}, "thermal_conductivity": {"method": "Calculated by the harmonic theory of Allen and Feldman, in r²SCAN+rVV10 without spin, by our plane-wave PAW DFT code. That relaxed the cell's atoms again at its volume, to 0.003 eV/Å, and found its force constants by perturbation theory, at 500 eV and Γ. They were interpolated to 4×4×4 wavevectors, with the long-ranged forces of the Born charges. A mode's diffusivity sums its couplings to the others by the heat flux, and we gave that sum's delta function a Gaussian's standard deviation of 1.3 meV, which is four spacings of the lower half of the modes. The modes have Bose–Einstein statistics, and the structure is frozen at every temperature. Anharmonicity, the long free paths of sound waves, any electrons' heat and a film's interfaces are left out.", "known_error": "It usually reads low, and it failed its check on films. For about 55 bulk oxide glasses at room temperature, it gave a median 0.8 of the measured value, and 0.65 to 1.1 for eight in ten. About a quarter of those were measured as diffusivities, which we multiplied by our own heat capacities. For 19 oxide and nitride films the median was 0.8 too, but that range was 0.5 to 1.6, and it predicted the changes between one laboratory's films no better than assuming none. In–Zn and In–Ga–Zn oxides read 0.45 to 0.75, and no oxide of Hf or Zr could be checked. Other temperatures are nearly unchecked, and the cold values can be much lower still, as Si₃N₄'s was at 100 K.", "at_300_k_w_per_m_k": 0.773, "along_x_y_and_z_at_300_k_w_per_m_k": [0.811, 0.705, 0.804], "by_temperature_w_per_m_k": {"100 K": 0.404, "150 K": 0.551, "200 K": 0.65, "250 K": 0.72, "300 K": 0.773, "400 K": 0.847, "500 K": 0.893, "600 K": 0.924}}, "dielectric_response": {"method": "Perturbation theory in r²SCAN+rVV10 by our DFT code, on a shifted 2×2×2 mesh, with the ions' part from the harmonic modes at Γ. One soft mode can dominate that part in a cell.", "known_error": "These weren't themselves checked against measurements. In 356 oxide cells both constants were a median 2% above those of a method in VASP, whose static constant erred by about 25% against measured oxides. That one was 1.6 to 1.8 times too high for five of nine films with much La or Zr, and only 0.4 to 0.6 of the four highest measured constants, those of Nb₂O₅, SrTa₂O₆, LaLuO₃ and a bismuth borate.", "electronic_dielectric_constant": 2.56, "static_dielectric_constant": 8.77, "mean_born_charges_e": {"Ca": 2.37, "O": -1.71, "Si": 3.1}}, "run_times": ["r²SCAN+rVV10 relaxation, perturbation theory with a field and Allen–Feldman sums in our DFT code (99 atoms): 427 s on 16 vCPUs (AMD EPYC)."]}